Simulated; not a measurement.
{"formula": "Pt6AuZn", "space_group": "P4/mmm", "property": "orbital make-up of the electronic states", "method": {"name": "r²SCAN, with Löwdin's projections of the states", "program": "our DFT code", "known_error": "In our tests on 61 crystals, our DFT code and VASP agreed within 0.05 eV on a centre and 1 point on a share nine times in ten, but another choice of orbitals often changes a share by 10 to 60% of itself, and typically moves a centre by 0.1 eV, or by 0.3 for an early metal's d and 0.7 for a metal's p."}, "notes": ["Our DFT code projects the states on free atoms' orbitals, made orthogonal by Löwdin's method, and our own script averages over energy, so counts and shares are approximate.", "A shell's centre is the mean energy of the middle 80% of its filled states, over all its element's atoms, and its marks are the means around their 10% and 90% points. Its count includes its share of the bonds, so a formally empty shell has one too.", "In our tests against measurement (in arXiv:1505.05245 and arXiv:2007.11150), r²SCAN put the d states of Zn and Cd 1.6 to 3.2 eV too high.", "Energies are from the Fermi level, and states are counted down to −12 eV, or −17 for Zn 3d. A shell may have gaps between its marks, so its centre is a mean and needn't be a level. Weight in a distant band can pull a mark far out, and the centre too.", "Densities of states are of both spins, and are converged to about 5%, except beside narrow peaks and in dips. Those at the Fermi level are averaged over about 0.1 eV, so beside a steep edge they take in its tail.", "The rest of the states lies in shells that aren't named, such as most elements' outer s, or in no orbital, as between the atoms. Most metals' empty p shells aren't projected on, so their neighbours' counts and shares take in part of that weight.", "These states are calculated without spin–orbit coupling, which would split Au 5d and Pt 5d."], "structure": {"cell": {"a": 3.931, "c": 7.911}, "sites": [["Pt", "1a", 0, 0, 0], ["Pt", "1b", 0, 0, 0.5], ["Pt", "4i", 0, 0.5, 0.2594], ["Au", "1c", 0.5, 0.5, 0], ["Zn", "1d", 0.5, 0.5, 0.5]], "relaxed_in": "r²SCAN", "starting_structure": "a calculated one from the Alexandria database"}, "values": {"filled_shells": {"Pt 5d": {"electrons_per_atom": 9.0, "centre_eV": -3.24, "lower_mark_eV": -6.0, "upper_mark_eV": -0.9}, "Au 5d": {"electrons_per_atom": 9.7, "centre_eV": -4.49, "lower_mark_eV": -6.4, "upper_mark_eV": -1.4}, "Zn 3d": {"electrons_per_atom": 10.0, "centre_eV": -7.21, "lower_mark_eV": -7.5, "upper_mark_eV": -5.9}}, "states_at_the_fermi_level_per_eV_per_atom": 0.83, "mean_states_per_eV_per_atom_in_ranges_from_the_fermi_level": {"−1.5 to 0 eV": 1.18, "−0.3 to 0 eV": 0.88, "0 to 0.3 eV": 0.83, "0 to 1.5 eV": 0.42}, "shares_at_the_fermi_level_percent": {"Pt 5d": 83, "Au 5d": 3, "the rest": 13}, "states_at_the_fermi_level_per_eV_per_atom_of_its_element": {"Pt 5d": 0.92, "Au 5d": 0.22, "Zn 3d": 0.01}}, "ground_state": {"method": "r²SCAN", "program": "our DFT code", "energy_above_hull_meV_per_atom": 44, "magnetic_order": "none"}, "notes_on_the_results": {"notes": ["Within 1.5 eV of the Fermi level the density of states, per eV and atom and averaged over about 0.1 eV, is highest (1.77) at the lower end of that range. Within 1.5 eV of the Fermi level it is lowest (0.14) at the upper end of that range."]}, "run_times": {"this_property": ["Our DFT code, r²SCAN single point with density of states (8 atoms, 405 k-points, 2,601-point k-mesh for the density of states): 14 s on 16 vCPUs (AMD EPYC)."]}}